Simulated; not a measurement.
{"formula": "Co3(BO3)2", "space_group": "P2_12_12", "property": "Raman spectrum", "method": {"name": "harmonic modes at Γ, from force constants by displacements in r²SCAN+U", "program": "The DFT code, with our own scripts for the modes and their symmetries", "known_error": "In our tests on 11 magnets with a gap, ten of them with a U, half of 62 measured Raman lines were met within 1.2%, and nine in ten within 3.8%."}, "notes": ["The magnetic order has less symmetry than the atoms, and the modes are averaged over its domains, so any splitting that it causes is left out.", "Scattering by magnons is left out.", "The remaining notes are on the crystal's structure and ground state.", "The crystal's structure is within 0.1 Å of space group Pnnm.", "In our tests on oxides, the gap in r²SCAN with a U missed measured ones by 0.5 eV on average, and was about as often too wide as too narrow.", "r²SCAN+U can choose the wrong magnetic order, or give one to a crystal that really has none.", "With a U, an order of the d orbitals can distort a crystal far more than it really does."], "structure": {"cell": {"a": 4.536, "b": 5.479, "c": 8.44}, "sites": [["Co", "2a", 0, 0, 0.061], ["Co", "2a", 0, 0, 0.4321], ["Co", "2b", 0, 0.5, 0.2519], ["B", "4c", 0.0412, 0.7458, 0.7493], ["O", "4c", 0.1936, 0.793, 0.6101], ["O", "4c", 0.1993, 0.7921, 0.8871], ["O", "4c", 0.2485, 0.8177, 0.2485]], "relaxed_in": "r²SCAN+U (U = 2.3 eV on Co)", "starting_structure": "a measured one from the Crystallography Open Database"}, "values": {"lines_allowed_by_symmetry": 63, "strongest_line_cm-1": null, "strongest_line_percent_of_area": null, "strongest_line_efficiency_1e-9_per_cm_per_sr": null, "total_efficiency_1e-9_per_cm_per_sr": null, "lines": [{"frequency_cm-1": 117, "symmetry": "B3", "kinetic_energy_and_motion": "Co 56%, O 36%"}, {"frequency_cm-1": 329, "symmetry": "A", "kinetic_energy_and_motion": "O 76%, B 19%; shifts BO₃ groups"}, {"frequency_cm-1": 386, "symmetry": "A", "kinetic_energy_and_motion": "O 75%, B 21%; shifts BO₃ groups"}, {"frequency_cm-1": 412, "symmetry": "A", "kinetic_energy_and_motion": "O 93%; turns BO₃ groups"}, {"frequency_cm-1": 573, "symmetry": "A", "kinetic_energy_and_motion": "O 95%; bends BO₃ groups"}, {"frequency_cm-1": 659, "symmetry": "A", "kinetic_energy_and_motion": "O 90%; bends BO₃ groups"}, {"frequency_cm-1": 764, "symmetry": "A", "kinetic_energy_and_motion": "B 73%, O 27%; bends BO₃ groups"}, {"frequency_cm-1": 917, "symmetry": "A", "kinetic_energy_and_motion": "O 99%; stretches B–O symmetrically"}, {"frequency_cm-1": 1252, "symmetry": "A", "kinetic_energy_and_motion": "B 75%, O 25%; stretches B–O antisymmetrically"}, {"frequency_cm-1": 1286, "symmetry": "A", "kinetic_energy_and_motion": "B 71%, O 29%; stretches B–O antisymmetrically"}], "other_lines_cm-1": [123, 135, 136, 137, 153, 165, 170, 172, 179, 185, 189, 219, 224, 232, 250, 255, 264, 279, 282, 286, 293, 299, 306, 306], "optical_modes_by_where_symmetry_allows_them": {"Raman": "15A", "Raman and infrared": "14B1 + 17B2 + 17B3"}}, "ground_state": {"method": "r²SCAN+U", "program": "dft", "energy_above_hull_meV_per_atom": 10, "magnetic_order": "antiferromagnetic"}, "notes_on_the_results": {"notes": ["Of the 63 lines, 10 are described in full, and 29 of the highest aren't listed at all.", "The lines' areas aren't calculated. The DFT code gives a magnet's only in a GGA, and in PBEsol without a U this one has no gap, or almost none.", "A separate calculation of its harmonic spectrum, by frozen waves, found no imaginary mode at its own wavevectors.", "The remaining notes are on the crystal's structure and ground state.", "The crystal's relaxation began in space group Pnnm with 22 atoms in the primitive cell, and didn't keep that symmetry."]}, "run_times": {"this_property": ["r²SCAN+U finite-difference Γ-point phonons with their ground state (44 atoms, 24 k-points, spin-polarised): 10 h on 16 vCPUs (AMD EPYC).", "PBEsol single point (44 atoms, 24 k-points, spin-polarised): 57 s on 16 vCPUs (Intel Xeon).", "Together these used 161 vCPU-hours."]}}